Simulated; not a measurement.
{"formula": "Y2Rh5P2", "space_group": "P4/mmm", "property": "optical response and colour of a metal", "method": {"name": "r²SCAN", "program": "dft", "known_error": "In our tests on 21 metals, its reflectance near 633 nm missed the measured one by 4 percentage points in the median, but by 19 to 28 in copper, TiN and AuAl₂, and in an earlier test by 38 in VN."}, "notes": ["The spectrum is that of independent particles, without local fields or spin–orbit coupling. The free electrons' damping isn't calculated, but taken as 0.1 eV. The transitions between bands are smeared by 0.1 eV, and their lifetimes, which would smooth peaks and dips, are left out.", "A reflectance is a flat surface's at normal incidence, and the colour is that of its mirror reflection in daylight. They and ε are means over polarisations. The film is free-standing and has that mean ε, and the sunlight is AM1.5G. The sphere is far smaller than the wavelength, and a value for a range is a mean over photon energy.", "The lowest plasmon is taken as the first energy at which ε₁ rises through zero with an ε₂ under 2, or under 5 if that zero is sharp. The strongest peak of energy loss can lie far higher. Over 8 eV ε₁ often grazes zero, so the plasmon can be many eV wide, and another zero could have counted. Its energy hasn't been tested against measurement."], "structure": {"cell": {"a": 4.075, "c": 8.69}, "sites": [["Y", "1a", 0, 0, 0], ["Y", "1b", 0, 0, 0.5], ["Rh", "1c", 0.5, 0.5, 0], ["Rh", "4i", 0, 0.5, 0.2423], ["P", "2h", 0.5, 0.5, 0.3592]], "relaxed_in": "r²SCAN", "starting_structure": "a calculated one from the Alexandria database"}, "values": {"unscreened_plasma_energy_of_free_electrons_eV": 3.64, "least_unscreened_plasma_energy_over_polarisations_eV": 3.52, "polarisation_of_plasmon_and_onset": "none, as they are those of the mean ε", "lowest_plasmon_eV": 15.22, "interband_onset_eV": null, "reflectance_percent": {"450 nm": 55, "550 nm": 58, "633 nm": 58, "650 nm": 58}, "permittivity_at_633_nm": {"ε1": -0.97, "ε2": 25}, "interband_ε2": {"0.5 eV": 26, "0.75 eV": 48, "1 eV": 42, "1.25 eV": 37, "1.5 eV": 35, "2 eV": 25, "3 eV": 12, "5 eV": 6.8}, "plasmonic_quality_−ε1/ε2_at_633_nm": 0.04, "colour_CIELAB": {"L*": 81, "a*": 1, "b*": 3, "C*": 3}, "sunlight_absorbed_by_an_opaque_piece_percent": 40, "daylight_through_a_10_nm_film_percent": 21, "width_of_hyperbolic_range_eV": 0.0, "absorption_of_a_small_sphere_in_water_um2_per_um3": {"400 to 700 nm": 16, "700 to 1350 nm": 4.0}, "mean_interband_ε2_from_800_to_2500_nm": 40}, "ground_state": {"method": "r²SCAN", "program": "dft", "energy_above_hull_meV_per_atom": 12, "magnetic_order": "none"}, "notes_on_the_results": {"notes": ["The free electrons' plasma energy is 3.64 eV (3.7 across c and 3.5 along c). The mean ε₁ first rises through zero at 0.52 eV, but with an ε₂ of 36 that is too damped to count as a plasmon. The lowest zero that is sharp, or has little loss, is the plasmon at 15.22 eV.", "Up to 8 eV, the mean ε₂ of the transitions between bands has local peaks of 49 at 0.8 eV, 9.2 at 4.4 eV and 9.5 at 5.9 eV. It is already over 1 at 0.3 eV, the lowest energy that is looked at, so no onset is given. A clear window, in which it stays under 1 just above the plasmon, is looked for only where the plasmon lies under 5 eV.", "At 633 nm, by axis, ε is −4.2 + 26i across c and 5.6 + 23i along c. Depending on the polarisation, it reflects 61% across c and 53% along c, a contrast of 8 points.", "Between 0.5 and 5 eV, a small sphere of it in water absorbs with its most prominent peak at 3.90 eV, where its cross-section for each volume is 46 μm² per μm³ and ε is −0.65 + 6.3i for the polarisation that absorbs most. The sphere's plasmon needs ε₁ near −3.5 and a small ε₂.", "From 1.42 eV to 2.11 eV, ε₁ is negative for one polarisation and positive for another, and that is the widest of several such stretches. But to count as hyperbolic it has to be larger in size than ε₂ in both, and no such range is 0.05 eV wide. Within that stretch it comes nearest at 2.01 eV, where ε is −5.7 + 25i across c and 6.0 + 26i along c."]}, "run_times": {"this_property": ["r²SCAN single point with independent-particle optics (9 atoms, 432 k-points, 79 empty bands): 22 min on 4 vCPUs (AMD EPYC)."]}}